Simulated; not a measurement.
{"formula": "C13H16N4O2", "space_group": "P2_12_12", "property": "spin–orbit splittings at the band edges", "method": {"name": "r²SCAN with spin–orbit coupling", "program": "dft", "known_error": "In our tests on 11 semiconductors with no atom heavier than tellurium, r²SCAN's split-off energies were typically 5% under the measured ones (in Carrier and Wei, arXiv:cond-mat/0403409), while its gaps are usually too narrow, and its spin splittings have had only one test against measurement (Sakano et al., arXiv:1205.3005)."}, "notes": ["The bands, and so the gap, were made self-consistent with spin–orbit coupling, with no atom moved.", "Coordinates of k are in the reciprocal axes of the conventional cell.", "The remaining notes are on the crystal's structure and ground state.", "In a crystal of molecules, the gap in r²SCAN+rVV10 was typically 35 to 45% narrower than by G₀W₀ in our tests."], "structure": {"cell": {"a": 10.262, "b": 13.089, "c": 4.507}, "sites": [["C", "2a", 0, 0, 0.0049], ["C", "4c", 0.0859, 0.6696, 0.1741], ["C", "4c", 0.0978, 0.7655, 0.047], ["C", "4c", 0.2021, 0.8274, 0.1273], ["C", "4c", 0.2089, 0.2881, 0.6686], ["C", "4c", 0.2196, 0.933, -0.0021], ["C", "4c", 0.2293, 0.1914, 0.5508], ["H", "4c", 0.0071, 0.6191, 0.1079], ["H", "4c", 0.0264, 0.7915, 0.8868], ["H", "4c", 0.0627, 0.5359, 0.5736], ["H", "4c", 0.1, 0.9715, 0.6227], ["H", "4c", 0.1248, 0.3331, 0.6025], ["H", "4c", 0.1616, 0.1597, 0.3897], ["H", "4c", 0.2003, 0.4327, 0.1618], ["H", "4c", 0.2497, 0.9855, 0.1738], ["O", "2a", 0, 0, 0.2819], ["O", "2b", 0, 0.5, 0.6998], ["N", "4c", 0.1062, 0.9716, 0.8477], ["N", "4c", 0.1693, 0.6324, 0.3749]], "relaxed_in": "r²SCAN+rVV10", "starting_structure": "a measured one from the Crystallography Open Database"}, "values": {"r²SCAN_gap_without_the_coupling_eV": 3.91, "r²SCAN_gap_with_the_coupling_eV": 3.91, "valence_top_at": "zone-boundary point k = (0.5, 0, 0)", "conduction_bottom_at": "near k = (0.33, 0, 0)", "valence_spin_splitting_meV": 0, "conduction_spin_splitting_meV": 0}, "ground_state": {"method": "r²SCAN+rVV10", "program": "dft", "energy_above_hull_meV_per_atom": 162, "magnetic_order": "none"}, "notes_on_the_results": {"notes": ["Without the coupling, neither edge is a threefold level that lies clear of the other bands, so no split-off energy is given.", "Spins at the valence edge: the band's two branches lie within 1 meV of each other. At the zone-boundary point k = (0.5, 0, 0) the level is fourfold, or nearly, so no one linear coefficient describes it.", "Spins at the conduction edge: the band's two branches lie within 1 meV of each other. The edge lies 0.102 Å⁻¹ from the zone-boundary point k = (0.5, 0, 0), where time reversal makes them meet, and 2.5 meV lower than the band there. That is more than the splitting, so the edge has been moved by something else, and no linear coefficient describes it.", "The remaining notes are on the crystal's structure and ground state.", "Its volume ends 5% smaller than in the measured structure from which it began. The calculation leaves out thermal and zero-point expansion."]}, "run_times": {"this_property": ["r²SCAN single point (70 atoms, 16 k-points): 31 s on 4 vCPUs (Intel Xeon).", "r²SCAN single point (70 atoms, 72 k-points): 29 s on 16 vCPUs (Intel Xeon).", "r²SCAN single point with band energies, 3 runs (70 atoms, 16 k-points): from 18 s (bands at 7 k-points) to 61 s (bands at 47 k-points) on 16 vCPUs (Intel Xeon), summing to 1.8 min.", "r²SCAN+SOC single point with band energies (70 atoms, 16 k-points, with a search for the band edges over many further k-points): 3.9 min on 16 vCPUs (Intel Xeon).", "Together these used 1.7 vCPU-hours."]}}